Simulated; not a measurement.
{"formula": "MnFe2Co3", "space_group": "P4/mmm", "property": "Raman spectrum", "method": {"name": "harmonic modes at Γ, from force constants by displacements in r²SCAN", "program": "The DFT code, with our own scripts for the modes and their symmetries", "known_error": "In our tests on 8 metals, half of 23 measured Raman lines were met within 2.1%, but three were 13 to 15% off."}, "notes": ["The lines' areas aren't calculated.", "Scattering by magnons is left out.", "The k-points can move a metal's low modes far: in our tests a denser mesh raised one by half in one metal, and made a large imaginary one real in another.", "The remaining notes are on the crystal's structure and ground state.", "r²SCAN puts the magnetic metals Cr, Fe and Co too low in energy beside many of their compounds, so one that has been made can seem unstable, most of all where that element is among its competing phases.", "r²SCAN can give a metal moments that are too large, or that the real one lacks, and can choose the wrong order."], "caution": "Some of these results are doubtful; see the notes after them.", "structure": {"cell": {"a": 2.841, "c": 8.556}, "sites": [["Mn", "1a", 0, 0, 0], ["Fe", "2g", 0, 0, 0.3335], ["Co", "1d", 0.5, 0.5, 0.5], ["Co", "2h", 0.5, 0.5, 0.1752]], "relaxed_in": "r²SCAN", "starting_structure": "a calculated one from the Alexandria database"}, "values": {"lines_allowed_by_symmetry": 4, "strongest_line_cm-1": null, "strongest_line_percent_of_area": null, "strongest_line_efficiency_1e-9_per_cm_per_sr": null, "total_efficiency_1e-9_per_cm_per_sr": null, "lines": [{"frequency_cm-1": 158, "symmetry": "Eg", "kinetic_energy_and_motion": "Co 50%, Fe 50%"}, {"frequency_cm-1": 199, "symmetry": "A1g", "kinetic_energy_and_motion": "Co 71%, Fe 29%"}, {"frequency_cm-1": 259, "symmetry": "Eg", "kinetic_energy_and_motion": "Fe 50%, Co 50%"}, {"frequency_cm-1": 325, "symmetry": "A1g", "kinetic_energy_and_motion": "Fe 71%, Co 29%"}], "optical_modes_by_where_symmetry_allows_them": {"Raman": "2A1g + 2Eg", "infrared": "3A2u + 3Eu"}}, "ground_state": {"method": "r²SCAN", "program": "dft", "energy_above_hull_meV_per_atom": 2, "magnetic_order": "ferromagnetic"}, "notes_on_the_results": {"notes": ["In r²SCAN the crystal has no gap, so any laser would be in resonance.", "A separate calculation of its harmonic spectrum, by frozen waves, found no imaginary mode at its own wavevectors."]}, "run_times": {"this_property": ["r²SCAN finite-difference Γ-point phonons with their ground state (6 atoms, 1,152 k-points, spin-polarised): 2.4 min on 16 vCPUs (AMD EPYC)."]}}